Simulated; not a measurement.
{"formula": "SrSbS2F", "space_group": "P-1", "property": "relaxed structure and formation energy", "method": {"name": "r²SCAN+rVV10", "program": "dft", "known_error": "On layered crystals in our tests, it missed measured formation enthalpies by 0.08 eV per atom and volumes by 1.9% on average. Its competing phases and elements may have used one too. Put on one zero, their energies agreed within 0.13 meV per atom in nine of ten, but about one magnetic run in fifty ended in another state."}, "notes": ["The values with spin–orbit coupling rest on a further run, with no atom moved. All the others leave it out.", "The hull is built from a list of measured and predicted phases of these elements, in the same method. Most of those were relaxed by a learned potential and then loosely by DFT, which in a few left the potential's cell as it was.", "A label such as Sr1 counts that element's sites, in the structure's order.", "Our list of phases has no other structure of this formula, so none was compared.", "The gap in r²SCAN+rVV10 is typically 20 to 30% too narrow, by our tests."], "structure": {"cell": {"a": 5.785, "b": 5.857, "c": 13.34, "alpha": 85.58, "beta": 86.12, "gamma": 89.84}, "sites": [["Sr", "2i", 0.2318, 0.4792, 0.106], ["Sr", "2i", 0.2682, 0.0162, 0.8939], ["Sb", "2i", 0.2295, 0.9635, 0.3688], ["Sb", "2i", 0.2735, 0.5975, 0.6318], ["S", "2i", 0.1599, 0.3813, 0.3772], ["S", "2i", 0.2186, 0.9615, 0.1909], ["S", "2i", 0.2809, 0.5278, 0.8093], ["S", "2i", 0.335, 0.0203, 0.6291], ["F", "2i", 0.0001, 0.2489, 0.9993], ["F", "2i", 0.5, 0.2516, 0.9992]], "relaxed_in": "r²SCAN+rVV10", "before_relaxation": {"source": "a calculated one from the Open Quantum Materials Database", "space_group": "P-1", "cell": {"a": 5.792, "b": 5.865, "c": 13.026, "alpha": 85.54, "beta": 85.73, "gamma": 89.91}, "sites": [["Sr", "2i", 0.2292, 0.478, 0.1105], ["Sr", "2i", 0.2708, 0.0162, 0.8901], ["Sb", "2i", 0.2258, 0.9647, 0.3766], ["Sb", "2i", 0.277, 0.6019, 0.6234], ["S", "2i", 0.1626, 0.3886, 0.3796], ["S", "2i", 0.2143, 0.9599, 0.1941], ["S", "2i", 0.2848, 0.5266, 0.8054], ["S", "2i", 0.3336, 0.0301, 0.6281], ["F", "2i", 0.0001, 0.2491, 0.9993], ["F", "2i", 0.5, 0.2521, 0.9992]]}}, "values": {"formation_energy_eV_per_atom": -2.0, "energy_above_hull_meV_per_atom": 0, "cohesive_energy_eV_per_atom": 4.36, "band_gap_eV": 1.6, "gap_is_direct": false, "least_direct_gap_eV": 1.68, "density_g_per_cm3": 4.32, "volume_Å3_per_atom": 22.48, "magnetic_order": "none", "formation_energy_with_spin_orbit_eV_per_atom": -1.996, "band_gap_with_spin_orbit_eV": 1.59, "least_direct_gap_with_spin_orbit_eV": 1.66, "dimensions_of_bonding": 2, "is_polar": false, "nearest_neighbours_Å": {"Sb–S": 2.38, "Sr–F": 2.49}, "neighbours": {"Sr1": "4 F (3 at 2.49 and 1 at 2.50 Å) and 4 S at 3.10 to 3.15 Å [1 more S at 3.62 Å]", "Sr2": "4 F (2 at 2.49 and 2 at 2.50 Å) and 5 S at 3.10 to 3.53 Å [1 more S at 3.94 Å]", "Sb1 and Sb2": "4 S (3 at 2.38 to 2.52 and 1 at 3.27 Å) [SbS₃ trigonal pyramid; 1 more S at 3.40 to 3.43 Å]", "S1": "3 Sb (1 at 2.49, 1 at 2.52 and 1 at 3.27 Å, the nearest two 101° apart)", "S2 and S3": "1 Sb at 2.38 Å and 4 Sr at 3.10 to 3.15 Å", "S4": "4 Sb (2 at 2.50 to 2.52 and 2 at 3.27 to 3.40 Å, the nearest two 100° apart) and 1 Sr at 3.53 Å", "F1 and F2": "4 Sr at 2.49 to 2.50 Å"}, "shortest_distances_of_other_pairs_Å": {"Sb–Sb": 3.86}, "lowest_mixture_of_other_formulas": [{"formula": "SrSb2S4", "space_group": "P2_1/c", "share_of_atoms": 0.7, "formation_energy_eV_per_atom": -0.966, "structure_is_by_analogy": true}, {"formula": "SrF2", "space_group": "Fm-3m", "share_of_atoms": 0.3, "formation_energy_eV_per_atom": -4.284, "structure_is_from": "the Materials Project"}], "energy_above_that_mixture_meV_per_atom": -39}, "notes_on_the_results": {"notes": ["DFT reaches this structure both by itself and after a learned potential has taken the relaxation's first steps. No distortion of lower symmetry was looked for, except any that an order of spins or orbitals brings, so the crystal may be unstable against one.", "Through its 4 S and 4 F, Sr1 shares faces with 4 Sr, edges with 4 Sr, and corners with 4 Sr and 4 Sb. Through its 5 S and 4 F, Sr2 shares faces with 4 Sr, edges with 4 Sr and 3 Sb, and corners with 4 Sr and 1 Sb. Through its 4 S, Sb1 shares edges with 2 Sr and 2 Sb, and corners with 2 Sr and 2 Sb (Sb–S–Sb 176°). Through its 4 S, Sb2 shares edges with 1 Sr and 2 Sb, and corners with 3 Sr and 2 Sb (Sb–S–Sb 173°).", "The strongest bonds, judged by their lengths, form layers, and the shortest contact between those is Sb–S at 3.61 Å.", "The formation energy is relative to fcc Sr (ferromagnetic in r²SCAN+rVV10, unlike the real metal; the moments lower that metal by about 8 meV per Sr atom), rhombohedral Sb, orthorhombic S₈ and F₂ molecules.", "No moments survive from a start with parallel spins.", "The band gap is indirect, from a point near k = (−0.39, 0.46, 0.1) to the zone-boundary point k = (0, 0.5, 0). The least direct gap lies at the zone-boundary point k = (0, 0.5, 0). Here k is in the reciprocal axes of the conventional cell."]}, "run_times": {"relaxation_and_ground_state": ["The learned potential PET-MAD, first guess at the structure, which DFT may not use (20 atoms): 20 s on 4 vCPUs (AMD EPYC).", "r²SCAN+rVV10 single point, 2 runs (20 atoms, 24 k-points, spin-polarised): 13 to 16 s each on 16 vCPUs (AMD EPYC).", "r²SCAN+rVV10 single point (20 atoms, 16 k-points): 13 s on 4 vCPUs (AMD EPYC).", "r²SCAN+rVV10 relaxation, 3 runs (20 atoms): from 12 s (16 k-points, 7 steps) to 17 s (100 k-points, 2 steps) on 16 vCPUs (AMD EPYC), summing to 46 s.", "r²SCAN+rVV10 single point with band energies, 3 runs (20 atoms, 24 k-points): from 5 s (bands at 15 k-points) to 17 s (bands at 70 k-points) on 16 vCPUs (AMD EPYC), summing to 29 s.", "r²SCAN+rVV10+SOC single point with band energies (20 atoms, 16 k-points, bands at 14 k-points): 20 s on 16 vCPUs (AMD EPYC).", "Together these used 35 vCPU-minutes."]}}